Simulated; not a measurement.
{"formula": "CuCdPdO4", "space_group": "Imma", "property": "relaxed structure and formation energy", "method": {"name": "r²SCAN+U (U = 3 eV on Cu)", "program": "dft", "known_error": "On oxides, oxysalts and halides of mono- and divalent Cu in our tests, each left out of the fit of its elements' energies, it missed measured formation enthalpies by 0.02 eV per atom on average. Its competing phases and elements may have used any of our builds. Put on one zero, their energies agreed within 0.13 meV per atom in nine of ten, but about one magnetic run in fifty ended in another state."}, "notes": ["A learned potential took the relaxation's first steps, and DFT finished it. No distortion of lower symmetry was looked for, except any that an order of spins or orbitals brings, so the crystal may be unstable against one.", "The hull is built from a list of measured and predicted phases of these elements, in the same method. Most of those were relaxed by a learned potential and then loosely by DFT, which in a few left the potential's cell as it was.", "The energies of the metals with a U, and of O₂, F₂ and Cl₂, each have a shift that is fitted to measured formation enthalpies.", "A label such as O1 counts that element's sites, in the structure's order.", "Our list of phases has no other structure of this formula, so none was compared.", "Its gap is called direct or indirect in the zone of the magnetic cell, which is twice as large as the crystal's primitive cell and folds its bands.", "In our tests on ten oxides and oxychlorides of divalent Cu, the gap in r²SCAN with a U missed measured ones by 0.4 eV on average, and was from 1.0 too narrow to 0.4 too wide.", "r²SCAN+U can choose the wrong magnetic order, or give one to a crystal that really has none.", "Where Cu is beyond divalent, the gap and the moments can be false: r²SCAN with a U gave both to LaCuO₃, whose films are paramagnetic metals (Wang et al., arXiv:2504.07369, 2025)."], "caution": "Some of these results are doubtful; see the notes after them.", "values": {"formation_energy_eV_per_atom": -0.893, "energy_above_hull_meV_per_atom": 14, "band_gap_eV": 0.87, "gap_is_direct": false, "least_direct_gap_eV": 1.2, "density_g_per_cm3": 6.82, "volume_Å3_per_atom": 12.05, "magnetic_order": "antiferromagnetic", "kind_of_order_is_decided_in_this_method": true, "net_moment_μB_per_formula_unit": 0.0, "dimensions_of_bonding": 3, "is_polar": false, "nearest_neighbours_Å": {"Cu–O": 1.98, "Pd–O": 2.01, "Cd–O": 2.16}, "neighbours": {"Cu": "6 O (4 at 1.98 and 2 at 2.42 Å)", "Cd": "4 O (2 at 2.16 and 2 at 2.17 Å) [CdO₄ tetrahedron, angles 95 to 113°]", "Pd": "6 O at 2.01 Å [PdO₆ octahedron, angles 81 to 99°]", "O1": "2 Cu at 1.98 Å, 1 Pd at 2.01 Å and 1 Cd at 2.16 Å", "O2": "2 Pd at 2.01 Å, 1 Cd at 2.17 Å and 1 Cu at 2.42 Å"}, "shortest_distances_of_other_pairs_Å": {"Cu–Cu": 2.9, "Pd–Pd": 3.06, "Cu–Pd": 3.18, "Cd–Cd": 3.38, "Cu–Cd": 3.49, "Cd–Pd": 3.6}, "lowest_mixture_of_other_formulas": [{"formula": "Cd2Pd3O8", "space_group": "R-3m", "share_of_atoms": 0.464, "formation_energy_eV_per_atom": -0.878, "structure_is_by_analogy": true}, {"formula": "CuO", "space_group": "C2/c", "share_of_atoms": 0.286, "formation_energy_eV_per_atom": -0.813, "structure_is_from": "the Materials Project"}, {"formula": "Cd2PdO4", "space_group": "Pbam", "share_of_atoms": 0.25, "formation_energy_eV_per_atom": -1.069, "structure_is_by_analogy": true}], "energy_above_that_mixture_meV_per_atom": 14}, "structure": {"cell": {"a": 5.793, "b": 6.117, "c": 9.525}, "sites": [["Cu", "4c", 0.25, 0.25, 0.25], ["Cd", "4e", 0, 0.25, 0.6584], ["Pd", "4a", 0, 0, 0], ["O", "8h", 0, 0.0377, 0.2099], ["O", "8i", 0.2242, 0.25, 0.9962]], "relaxed_in": "r²SCAN+U (U = 3 eV on Cu)", "before_relaxation": {"source": "a calculated one from the Alexandria database", "space_group": "Imma", "cell": {"a": 5.858, "b": 6.221, "c": 9.701}, "sites": [["Cu", "4c", 0.25, 0.25, 0.25], ["Cd", "4e", 0, 0.25, 0.6597], ["Pd", "4a", 0, 0, 0], ["O", "8h", 0, 0.0424, 0.2103], ["O", "8i", 0.2253, 0.25, 0.9954]]}}, "notes_on_the_results": {"notes": ["Through its 6 O, Cu shares edges with 2 Cu and 4 Pd, and corners with 6 Cd. Through its 4 O, Cd shares corners with 6 Cu and 6 Pd. Through its 6 O, Pd shares edges with 4 Cu and 2 Pd, and corners with 6 Cd.", "The formation energy is relative to Cu's fitted energy, hcp Cd, fcc Pd (ferromagnetic in r²SCAN, unlike the real metal; the moments lower that metal by about 10 meV per Pd atom) and O₂'s fitted energy.", "Occupations of the d shells' natural orbitals, out of 1 for each spin, with U = 3 eV on Cu: Cu, majority 1.00 × 2, 0.99 × 3 and minority 1.00, 0.99 × 3, 0.35.", "The electrons with a U may settle in several states, and this is the lowest that a search found in this cell."]}, "run_times": {"relaxation_and_ground_state": ["The learned potential PET-MAD, first guess at the structure, which DFT may not use (14 atoms): 14 s on 4 vCPUs (Intel Xeon).", "r²SCAN+U single point, 7 runs: from 10 s (14 atoms, 5×5×5 k-mesh, light settings) to 40 s (28 atoms, 18 k-points, spin-polarised, light settings) on 4 vCPUs (Intel Xeon), summing to 2.6 min.", "r²SCAN+U single point, 12 runs (spin-polarised): from 13 s (14 atoms, 256 k-points) to 53 s (28 atoms, 128 k-points) on 16 vCPUs (Intel Xeon), summing to 5.8 min.", "r²SCAN+U search for the lowest filling of the orbitals, 2 runs (spin-polarised, light settings): 44 s (14 atoms, 16 k-points) and 44 s (28 atoms, 8 k-points) on 4 vCPUs (Intel Xeon).", "r²SCAN+U relaxation, 2 runs (spin-polarised): 19 s (14 atoms, 5×5×5 k-mesh, 7 steps) and 39 s (28 atoms, 63 k-points, 5 steps) on 16 vCPUs (Intel Xeon).", "r²SCAN+U single point with band energies, 3 runs (28 atoms, 128 k-points, spin-polarised): from 1.8 min (bands at 24 k-points) to 2.5 min (bands at 150 k-points) on 16 vCPUs (Intel Xeon), summing to 6.1 min.", "Together these used 3.7 vCPU-hours."]}}